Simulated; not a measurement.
{"formula": "Ce2Ac2O7", "space_group": "Fd-3m", "property": "electric field gradients and quadrupole couplings", "method": {"name": "r²SCAN", "program": "dft", "known_error": "In our tests on 74 crystals, 83 quadrupole couplings of various elements lay typically 10% from the measured ones, and within 25% four times in five, though small ones can be far off."}, "notes": ["The gradients are for atoms at rest. Vzz is the tensor's principal value of largest size. A coupling is the size of eQVzz/h, for the isotope's tabulated quadrupole moment Q (Stone, IAEA, INDC(NDS)-0833, 2021). A site's number counts its element's sites in the structure's order.", "Spin–orbit coupling is left out, which can move the gradients at and beside Ce. In our tests it moved some heavy elements' by next to nothing, and Bi's in Bi₂Se₃ by over half.", "We haven't compared a gradient at Ac with measurement, so the known error doesn't cover it.", "The remaining notes are on the crystal's structure and ground state.", "The gap in r²SCAN is typically 20 to 30% too narrow, by our tests.", "With spin–orbit coupling a gap in r²SCAN is usually too narrow, so it needn't be nearer the real one than the gap without."], "values": {"sites": {"Ce": {"Vzz_1e21_V_per_m2": 28.6, "asymmetry": 0.0}, "Ac": {"Vzz_1e21_V_per_m2": -28.6, "asymmetry": 0.0}, "O1": {"Vzz_1e21_V_per_m2": 0.0}, "O2": {"Vzz_1e21_V_per_m2": 1.31, "asymmetry": 0.46, "Vzz_axis": "along ⟨100⟩", "isotope": "17O", "quadrupole_coupling_size_MHz": 0.809, "highest_NQR_line_MHz": 0.234}}}, "structure": {"origin_choice": 2, "cell": {"a": 11.395}, "sites": [["Ce", "16c", 0, 0, 0], ["Ac", "16d", 0.5, 0.5, 0.5], ["O", "8b", 0.375, 0.375, 0.375], ["O", "48f", 0.3393, 0.125, 0.125]], "relaxed_in": "r²SCAN", "starting_structure": "a calculated one from the Alexandria database"}, "ground_state": {"method": "r²SCAN", "program": "dft", "energy_above_hull_meV_per_atom": 0, "magnetic_order": "none"}, "notes_on_the_results": {"notes": ["By Löwdin's projections, O2's p orbital along the axis of Vzz holds 1.61 electrons, and the two across it 1.61 each on average. These counts move charge from anions to cations, so they compare only between sites with like neighbours, and to about 0.03 electron. In our tests an imbalance of under 0.2 electron followed the gradient poorly."]}, "run_times": {"this_property": ["r²SCAN single point with electric field gradients (22 atoms, 5×5×5 k-mesh): 52 s on 4 vCPUs (Intel Xeon).", "r²SCAN single point (22 atoms, 5×5×5 k-mesh): 62 s on 4 vCPUs (Intel Xeon).", "Together these used 7.6 vCPU-minutes."]}}